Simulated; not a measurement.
{"material": "amorphous Nb₀.₇Hf₀.₃O₂.₃₅ on GaN", "family": "amorphous insulators on GaN and silicon carbide", "design": {"channel": "GaN", "host": "Nb", "guest": "Hf", "share": 0.3, "nitrogen": 0}, "what": "one periodic stack of amorphous Nb₀.₇Hf₀.₃O₂.₃₅ and GaN(0001), with two interfaces", "formula": "Ga120Hf9Nb22H18N120O82", "method": "Quenched from the melt with the learned potential PET-MAD, and partly relaxed in r²SCAN with the channel's inner planes held. The barriers use this stack's line-up, HSE06 edges for the channel, and dielectric-dependent PBE0 edges for the vibrating glass. The channel is two mirrored halves, whose backs are capped with hydrogen and face each other across a gap.", "check_against_measurements": {"summary": "Barriers for holes were compared with 18 photoemission values from three groups, mostly of simple oxides on GaN. A change of insulator within one group's values was 0.63 eV off, against 1.03 eV for predicting no change, but among the metal oxides alone it was hardly better than predicting no change. Barriers for electrons failed the same check (1.6 eV off, no better than no change), and oxynitrides, the interface's own dipole and the other properties are unchecked.", "properties": {"barrier for holes": {"bar": "missed, with an error in a change of 0.63 eV, where 0.5 was allowed and predicting no change gives 1.03", "least_change_taken_as_resolved": "0.65 eV"}}, "failed": {"barrier for electrons": "an error in a change of 1.63 eV, against a bar of 0.50 and 1.60 for predicting no change"}}, "known_limit": "Against 12 measured cases on GaN and SiC, ten of this method's conduction edges were within about 0.8 eV, as often high as low. MgO's was about 3 eV too low, and that of an oxide of Al and Ti 1.5 eV too high. So a change in the barrier for electrons between insulators was no better than predicting none.", "caveats": ["By our own rule, a cell is partly crystallised if its cations' strongest Bragg peak is over half a perfect crystal's. Glassy ones have 0.15 to 0.4 of it, and some lie between.", "The hybrid's gaps of these glasses can miss those of real films by about 2 eV either way. Silica's is 9.9 eV against a measured 8.9 (Afanas'ev and Stesmans, 2000), and MgO's barriers on GaN are 2.3 eV for holes and 0.1 for electrons, against a measured 1.2 and 2.8 (Supardan and colleagues, 2019)."], "quench_ps": 13.8, "partly_crystallised": false, "strongest_bragg_peak_of_the_cations": 0.351, "barriers_ev": {"electrons": 0.961, "holes": 1.421}, "r2scan_gap_at_one_k_point_ev": 2.362, "largest_force_left_ev_angstrom": 0.086, "structure_from_learned_potential": {"lattice_angstrom": [[9.567, 5.524, 0.0], [-9.567, 5.524, 0.0], [0.0, 0.0, 48.833]], "sites_fractional": [["Ga", 0.003, 0.5059, 0.5757], ["Ga", 0.1696, 0.8355, 0.5747], ["Ga", 0.9973, 0.9947, 0.5755], ["Ga", 0.1691, 0.3395, 0.575], ["Ga", 0.3347, 0.6697, 0.5733], ["Ga", 0.3415, 0.1694, 0.5719], ["Ga", 0.4983, 0.5023, 0.571], ["Ga", 0.6667, 0.8347, 0.5742], ["Ga", 0.5031, 0.0016, 0.5758], ["Ga", 0.6661, 0.3385, 0.576], ["Ga", 0.8306, 0.6674, 0.5756], ["Ga", 0.8333, 0.1682, 0.5764], ["N", 0.1673, 0.6691, 0.5608], ["N", 0.3364, 0.9984, 0.5606], ["N", 0.167, 0.167, 0.5635], ["N", 0.3316, 0.5034, 0.5599], ["N", 0.5025, 0.8366, 0.5612], ["N", 0.5031, 0.3363, 0.5598], ["N", 0.6686, 0.6709, 0.5607], ["N", 0.8363, 0.0027, 0.5621], ["N", 0.6689, 0.1722, 0.5625], ["N", 0.8336, 0.5023, 0.5628], ["N", 0.9996, 0.8306, 0.5617], ["N", 0.9981, 0.3353, 0.5627], ["Ga", 0.1664, 0.6669, 0.5213], ["Ga", 0.3339, 0.9987, 0.5211], ["Ga", 0.1662, 0.1667, 0.522], ["Ga", 0.3326, 0.5006, 0.5207], ["Ga", 0.5004, 0.8341, 0.5214], ["Ga", 0.5012, 0.3335, 0.5205], ["Ga", 0.6678, 0.668, 0.5211], ["Ga", 0.8339, 0.0007, 0.5219], ["Ga", 0.667, 0.1676, 0.5223], ["Ga", 0.8333, 0.5002, 0.5222], ["Ga", 0.9999, 0.8325, 0.5217], ["Ga", 0.9991, 0.3336, 0.5222], ["N", 0.0, 0.5, 0.5083], ["N", 0.1667, 0.8333, 0.5083], ["N", 0.0, 0.0, 0.5083], ["N", 0.1667, 0.3333, 0.5083], ["N", 0.3333, 0.6667, 0.5083], ["N", 0.3333, 0.1667, 0.5083], ["N", 0.5, 0.5, 0.5083], ["N", 0.6667, 0.8333, 0.5083], ["N", 0.5, 0.0, 0.5083], ["N", 0.6667, 0.3333, 0.5083], ["N", 0.8333, 0.6667, 0.5083], ["N", 0.8333, 0.1667, 0.5083], ["Ga", 0.0, 0.5, 0.4682], ["Ga", 0.1667, 0.8333, 0.4682], ["Ga", 0.0, 0.0, 0.4682], ["Ga", 0.1667, 0.3333, 0.4682], ["Ga", 0.3333, 0.6667, 0.4682], ["Ga", 0.3333, 0.1667, 0.4682], ["Ga", 0.5, 0.5, 0.4682], ["Ga", 0.6667, 0.8333, 0.4682], ["Ga", 0.5, 0.0, 0.4682], ["Ga", 0.6667, 0.3333, 0.4682], ["Ga", 0.8333, 0.6667, 0.4682], ["Ga", 0.8333, 0.1667, 0.4682], ["N", 0.1667, 0.6667, 0.4551], ["N", 0.3333, 1.0, 0.4551], ["N", 0.1667, 0.1667, 0.4551], ["N", 0.3333, 0.5, 0.4551], ["N", 0.5, 0.8333, 0.4551], ["N", 0.5, 0.3333, 0.4551], ["N", 0.6667, 0.6667, 0.4551], ["N", 0.8333, 1.0, 0.4551], ["N", 0.6667, 0.1667, 0.4551], ["N", 0.8333, 0.5, 0.4551], ["N", 0.0, 0.8333, 0.4551], ["N", 1.0, 0.3333, 0.4551], ["Ga", 0.1667, 0.6667, 0.415], ["Ga", 0.3333, 1.0, 0.415], ["Ga", 0.1667, 0.1667, 0.415], ["Ga", 0.3333, 0.5, 0.415], ["Ga", 0.5, 0.8333, 0.415], ["Ga", 0.5, 0.3333, 0.415], ["Ga", 0.6667, 0.6667, 0.415], ["Ga", 0.8333, 1.0, 0.415], ["Ga", 0.6667, 0.1667, 0.415], ["Ga", 0.8333, 0.5, 0.415], ["Ga", 0.0, 0.8333, 0.415], ["Ga", 1.0, 0.3333, 0.415], ["N", 0.0, 0.5, 0.4019], ["N", 0.1667, 0.8333, 0.4019], ["N", 0.0, 0.0, 0.4019], ["N", 0.1667, 0.3333, 0.4019], ["N", 0.3333, 0.6667, 0.4019], ["N", 0.3333, 0.1667, 0.4019], ["N", 0.5, 0.5, 0.4019], ["N", 0.6667, 0.8333, 0.4019], ["N", 0.5, 0.0, 0.4019], ["N", 0.6667, 0.3333, 0.4019], ["N", 0.8333, 0.6667, 0.4019], ["N", 0.8333, 0.1667, 0.4019], ["Ga", 0.0, 0.5, 0.3618], ["Ga", 0.1667, 0.8333, 0.3618], ["Ga", 0.0, 0.0, 0.3618], ["Ga", 0.1667, 0.3333, 0.3618], ["Ga", 0.3333, 0.6667, 0.3618], ["Ga", 0.3333, 0.1667, 0.3618], ["Ga", 0.5, 0.5, 0.3618], ["Ga", 0.6667, 0.8333, 0.3618], ["Ga", 0.5, 0.0, 0.3618], ["Ga", 0.6667, 0.3333, 0.3618], ["Ga", 0.8333, 0.6667, 0.3618], ["Ga", 0.8333, 0.1667, 0.3618], ["N", 0.1667, 0.6667, 0.3487], ["N", 0.3333, 1.0, 0.3487], ["N", 0.1667, 0.1667, 0.3487], ["N", 0.3333, 0.5, 0.3487], ["N", 0.5, 0.8333, 0.3487], ["N", 0.5, 0.3333, 0.3487], ["N", 0.6667, 0.6667, 0.3487], ["N", 0.8333, 1.0, 0.3487], ["N", 0.6667, 0.1667, 0.3487], ["N", 0.8333, 0.5, 0.3487], ["N", 0.0, 0.8333, 0.3487], ["N", 1.0, 0.3333, 0.3487], ["H", 0.3333, 1.0, 0.3278], ["H", 0.1667, 0.1667, 0.3278], ["H", 0.3333, 0.5, 0.3278], ["H", 0.5, 0.8333, 0.3278], ["H", 0.6667, 0.6667, 0.3278], ["H", 0.6667, 0.1667, 0.3278], ["H", 0.8333, 0.5, 0.3278], ["H", 0.0, 0.8333, 0.3278], ["H", 1.0, 0.3333, 0.3278], ["Ga", 0.0006, 0.4997, 0.0031], ["Ga", 0.1608, 0.8322, 0.998], ["Ga", 0.9955, 0.9958, 0.0024], ["Ga", 0.1629, 0.3257, 0.0021], ["Ga", 0.3283, 0.66, 0.9997], ["Ga", 0.3373, 0.1687, 0.9981], ["Ga", 0.4918, 0.497, 0.9972], ["Ga", 0.6635, 0.833, 0.9991], ["Ga", 0.4968, 0.9987, 1.0], ["Ga", 0.6683, 0.3357, 0.9995], ["Ga", 0.8298, 0.6676, 0.9998], ["Ga", 0.8322, 0.1641, 0.001], ["N", 0.1672, 0.6701, 0.0127], ["N", 0.3291, 0.9981, 0.0116], ["N", 0.1679, 0.1609, 0.0134], ["N", 0.3294, 0.4951, 0.0137], ["N", 0.494, 0.8292, 0.0125], ["N", 0.5022, 0.3367, 0.0122], ["N", 0.6589, 0.6635, 0.0116], ["N", 0.8286, 0.9978, 0.0141], ["N", 0.6654, 0.1671, 0.0129], ["N", 0.8325, 0.5024, 0.0134], ["N", 0.9976, 0.8303, 0.014], ["N", 0.9981, 0.3291, 0.0145], ["Ga", 0.1678, 0.6684, 0.0529], ["Ga", 0.3323, 0.9998, 0.0522], ["Ga", 0.1677, 0.1658, 0.0533], ["Ga", 0.3339, 0.4997, 0.0532], ["Ga", 0.4993, 0.8327, 0.0527], ["Ga", 0.5003, 0.3343, 0.0524], ["Ga", 0.665, 0.6659, 0.0522], ["Ga", 0.8323, 0.9995, 0.0536], ["Ga", 0.6665, 0.1671, 0.053], ["Ga", 0.8325, 0.5005, 0.0532], ["Ga", 0.0001, 0.8324, 0.0533], ["Ga", 0.9998, 0.3322, 0.0539], ["N", 0.0, 0.5, 0.0663], ["N", 0.1667, 0.8333, 0.0663], ["N", 0.0, 0.0, 0.0663], ["N", 0.1667, 0.3333, 0.0663], ["N", 0.3333, 0.6667, 0.0663], ["N", 0.3333, 0.1667, 0.0663], ["N", 0.5, 0.5, 0.0663], ["N", 0.6667, 0.8333, 0.0663], ["N", 0.5, 0.0, 0.0663], ["N", 0.6667, 0.3333, 0.0663], ["N", 0.8333, 0.6667, 0.0663], ["N", 0.8333, 0.1667, 0.0663], ["Ga", 0.0, 0.5, 0.1064], ["Ga", 0.1667, 0.8333, 0.1064], ["Ga", 0.0, 0.0, 0.1064], ["Ga", 0.1667, 0.3333, 0.1064], ["Ga", 0.3333, 0.6667, 0.1064], ["Ga", 0.3333, 0.1667, 0.1064], ["Ga", 0.5, 0.5, 0.1064], ["Ga", 0.6667, 0.8333, 0.1064], ["Ga", 0.5, 0.0, 0.1064], ["Ga", 0.6667, 0.3333, 0.1064], ["Ga", 0.8333, 0.6667, 0.1064], ["Ga", 0.8333, 0.1667, 0.1064], ["N", 0.1667, 0.6667, 0.1195], ["N", 0.3333, 1.0, 0.1195], ["N", 0.1667, 0.1667, 0.1195], ["N", 0.3333, 0.5, 0.1195], ["N", 0.5, 0.8333, 0.1195], ["N", 0.5, 0.3333, 0.1195], ["N", 0.6667, 0.6667, 0.1195], ["N", 0.8333, 1.0, 0.1195], ["N", 0.6667, 0.1667, 0.1195], ["N", 0.8333, 0.5, 0.1195], ["N", 0.0, 0.8333, 0.1195], ["N", 1.0, 0.3333, 0.1195], ["Ga", 0.1667, 0.6667, 0.1596], ["Ga", 0.3333, 1.0, 0.1596], ["Ga", 0.1667, 0.1667, 0.1596], ["Ga", 0.3333, 0.5, 0.1596], ["Ga", 0.5, 0.8333, 0.1596], ["Ga", 0.5, 0.3333, 0.1596], ["Ga", 0.6667, 0.6667, 0.1596], ["Ga", 0.8333, 1.0, 0.1596], ["Ga", 0.6667, 0.1667, 0.1596], ["Ga", 0.8333, 0.5, 0.1596], ["Ga", 0.0, 0.8333, 0.1596], ["Ga", 1.0, 0.3333, 0.1596], ["N", 0.0, 0.5, 0.1727], ["N", 0.1667, 0.8333, 0.1727], ["N", 0.0, 0.0, 0.1727], ["N", 0.1667, 0.3333, 0.1727], ["N", 0.3333, 0.6667, 0.1727], ["N", 0.3333, 0.1667, 0.1727], ["N", 0.5, 0.5, 0.1727], ["N", 0.6667, 0.8333, 0.1727], ["N", 0.5, 0.0, 0.1727], ["N", 0.6667, 0.3333, 0.1727], ["N", 0.8333, 0.6667, 0.1727], ["N", 0.8333, 0.1667, 0.1727], ["Ga", 0.0, 0.5, 0.2127], ["Ga", 0.1667, 0.8333, 0.2127], ["Ga", 0.0, 0.0, 0.2127], ["Ga", 0.1667, 0.3333, 0.2127], ["Ga", 0.3333, 0.6667, 0.2127], ["Ga", 0.3333, 0.1667, 0.2127], ["Ga", 0.5, 0.5, 0.2127], ["Ga", 0.6667, 0.8333, 0.2127], ["Ga", 0.5, 0.0, 0.2127], ["Ga", 0.6667, 0.3333, 0.2127], ["Ga", 0.8333, 0.6667, 0.2127], ["Ga", 0.8333, 0.1667, 0.2127], ["N", 0.1667, 0.6667, 0.2258], ["N", 0.3333, 1.0, 0.2258], ["N", 0.1667, 0.1667, 0.2258], ["N", 0.3333, 0.5, 0.2258], ["N", 0.5, 0.8333, 0.2258], ["N", 0.5, 0.3333, 0.2258], ["N", 0.6667, 0.6667, 0.2258], ["N", 0.8333, 1.0, 0.2258], ["N", 0.6667, 0.1667, 0.2258], ["N", 0.8333, 0.5, 0.2258], ["N", 0.0, 0.8333, 0.2258], ["N", 1.0, 0.3333, 0.2258], ["H", 0.3333, 1.0, 0.2467], ["H", 0.1667, 0.1667, 0.2467], ["H", 0.3333, 0.5, 0.2467], ["H", 0.5, 0.8333, 0.2467], ["H", 0.6667, 0.6667, 0.2467], ["H", 0.6667, 0.1667, 0.2467], ["H", 0.8333, 0.5, 0.2467], ["H", 0.0, 0.8333, 0.2467], ["H", 1.0, 0.3333, 0.2467], ["Nb", 0.7254, 0.2377, 0.7959], ["O", 0.2212, 0.259, 0.6866], ["O", 0.0527, 0.9092, 0.8014], ["O", 0.1864, 0.8588, 0.613], ["O", 0.5282, 0.539, 0.7076], ["Nb", 0.7559, 0.0403, 0.7362], ["Nb", 0.6467, 0.2277, 0.8849], ["O", 0.395, 0.3061, 0.8145], ["O", 0.2569, 0.9451, 0.7664], ["O", 0.0621, 0.9637, 0.6632], ["O", 0.8362, 0.1654, 0.9616], ["O", 0.8216, 0.973, 0.7651], ["Nb", 0.4671, 0.3242, 0.9317], ["O", 0.128, 0.8306, 0.9599], ["O", 0.5396, 0.0208, 0.6132], ["O", 0.094, 0.9856, 0.7126], ["Nb", 0.2062, 0.3774, 0.6471], ["O", 0.5331, 0.1516, 0.7997], ["O", 0.8486, 0.6507, 0.8531], ["O", 0.2547, 0.5466, 0.9071], ["O", 0.9065, 0.1329, 0.7135], ["O", 0.3291, 0.707, 0.6104], ["O", 0.8392, 0.969, 0.6577], ["O", 0.5135, 0.009, 0.9626], ["O", 0.4247, 0.7333, 0.7063], ["Nb", 0.6933, 0.99, 0.6365], ["O", 0.9677, 0.7215, 0.6569], ["O", 0.926, 0.4569, 0.912], ["O", 0.5705, 0.4713, 0.8585], ["O", 0.6041, 0.0784, 0.6627], ["O", 0.694, 0.6837, 0.6607], ["Hf", 0.989, 0.1185, 0.9352], ["Nb", 0.1915, 0.8566, 0.8022], ["Nb", 0.1113, 0.8345, 0.6898], ["O", 0.7329, 0.1291, 0.8712], ["Nb", 0.6822, 0.9128, 0.8797], ["O", 0.5576, 0.3392, 0.6636], ["Nb", 0.5406, 0.3373, 0.8324], ["O", 0.3883, 0.854, 0.8007], ["O", 0.488, 0.2055, 0.9065], ["Hf", 0.4489, 0.9118, 0.6891], ["O", 0.3751, 0.1442, 0.6083], ["Hf", 0.9157, 0.535, 0.8353], ["O", 0.4478, 0.4741, 0.9592], ["O", 0.2448, 0.7977, 0.6665], ["Hf", 0.8985, 0.1746, 0.8416], ["O", 0.543, 0.9013, 0.9085], ["O", 0.9942, 0.4693, 0.9665], ["Hf", 0.0039, 0.04, 0.7843], ["Hf", 0.0186, 0.1083, 0.6836], ["Hf", 0.6035, 0.5024, 0.6357], ["O", 0.2963, 0.5998, 0.9634], ["Nb", 0.2671, 0.453, 0.941], ["O", 0.6344, 0.4818, 0.9146], ["Nb", 0.4831, 0.9805, 0.8269], ["O", 0.1598, 0.13, 0.7585], ["O", 0.7899, 0.6618, 0.6137], ["O", 0.4044, 0.218, 0.7237], ["O", 0.1788, 0.3976, 0.6104], ["O", 0.2907, 0.952, 0.8334], ["Hf", 0.4275, 0.3499, 0.6918], ["O", 0.8314, 0.9777, 0.8556], ["Nb", 0.8752, 0.8081, 0.6425], ["O", 0.8371, 0.7028, 0.963], ["Nb", 0.7322, 0.6063, 0.8848], ["O", 0.4091, 0.4606, 0.6577], ["Nb", 0.9824, 0.8289, 0.9401], ["O", 0.7059, 0.1881, 0.9209], ["O", 0.5526, 0.833, 0.6636], ["O", 0.0275, 0.5612, 0.6125], ["O", 0.1965, 0.1964, 0.6313], ["O", 0.1547, 0.2918, 0.9644], ["O", 0.6572, 0.8642, 0.9622], ["O", 0.024, 0.2561, 0.6602], ["O", 0.8173, 0.1387, 0.6142], ["O", 0.5883, 0.0084, 0.7201], ["O", 0.7015, 0.0809, 0.8166], ["O", 0.0547, 0.0007, 0.9186], ["O", 0.5225, 0.1655, 0.8522], ["O", 0.6492, 0.3526, 0.6143], ["O", 0.3405, 0.0688, 0.6579], ["O", 0.5328, 0.8866, 0.8532], ["O", 0.9938, 0.9431, 0.6128], ["Nb", 0.8527, 0.3481, 0.9438], ["O", 0.4837, 0.4926, 0.6075], ["Nb", 0.2525, 0.0566, 0.7372], ["O", 0.7096, 0.8521, 0.7152], ["O", 0.7668, 0.194, 0.7611], ["Nb", 0.0767, 0.4538, 0.891], ["O", 0.9693, 0.9821, 0.9652], ["O", 0.3866, 0.2018, 0.9615], ["O", 0.1962, 0.5415, 0.6557], ["O", 0.0402, 0.3029, 0.8686], ["O", 0.2954, 0.9344, 0.7105], ["Hf", 0.5287, 0.1717, 0.6371], ["Nb", 0.6375, 0.9902, 0.94], ["O", 0.8892, 0.339, 0.8213], ["O", 0.0487, 0.3211, 0.9239], ["O", 0.666, 0.7349, 0.8853], ["Nb", 0.5745, 0.7183, 0.6935], ["O", 0.6686, 0.85, 0.6123], ["O", 0.8955, 0.7135, 0.9085], ["O", 0.0124, 0.6982, 0.7111], ["O", 0.0094, 0.1654, 0.8115], ["O", 0.7588, 0.3996, 0.8699], ["O", 0.0598, 0.5594, 0.8629], ["Nb", 0.1859, 0.6762, 0.633], ["O", 0.0639, 0.6684, 0.809], ["Nb", 0.2047, 0.0374, 0.631], ["O", 0.3217, 0.338, 0.9168], ["O", 0.8073, 0.011, 0.9139], ["O", 0.7181, 0.4141, 0.8101], ["O", 0.7042, 0.3555, 0.9615]]}, "structure_after_r2scan": {"lattice_angstrom": [[9.567, 5.524, 0.0], [-9.567, 5.524, 0.0], [0.0, 0.0, 48.833]], "sites_fractional": [["Ga", 0.002, 0.5053, 0.5755], ["Ga", 0.1694, 0.8349, 0.5744], ["Ga", 0.9968, 0.9936, 0.5753], ["Ga", 0.1694, 0.3394, 0.5754], ["Ga", 0.3335, 0.6693, 0.5736], ["Ga", 0.3407, 0.169, 0.5718], ["Ga", 0.4981, 0.5017, 0.5713], ["Ga", 0.6656, 0.8335, 0.5741], ["Ga", 0.5027, 0.0011, 0.5756], ["Ga", 0.6657, 0.3368, 0.576], ["Ga", 0.8301, 0.6662, 0.5753], ["Ga", 0.8327, 0.1667, 0.5766], ["N", 0.1667, 0.6686, 0.5607], ["N", 0.3364, 0.9989, 0.5606], ["N", 0.1665, 0.1665, 0.5636], ["N", 0.3315, 0.5033, 0.5601], ["N", 0.5014, 0.8356, 0.5613], ["N", 0.5027, 0.3356, 0.56], ["N", 0.6683, 0.6702, 0.5607], ["N", 0.8356, 0.0016, 0.5622], ["N", 0.6689, 0.1712, 0.5625], ["N", 0.8327, 0.5013, 0.5626], ["N", 0.9992, 0.8298, 0.5616], ["N", 0.9983, 0.3345, 0.5631], ["Ga", 0.1665, 0.6669, 0.5213], ["Ga", 0.3341, 0.9988, 0.5211], ["Ga", 0.1661, 0.1667, 0.5221], ["Ga", 0.3326, 0.5007, 0.5208], ["Ga", 0.5001, 0.8339, 0.5215], ["Ga", 0.5013, 0.3336, 0.5206], ["Ga", 0.6677, 0.6679, 0.5211], ["Ga", 0.8338, 0.0007, 0.5219], ["Ga", 0.6671, 0.1676, 0.5223], ["Ga", 0.8331, 0.5001, 0.5221], ["Ga", 0.9998, 0.8323, 0.5216], ["Ga", 0.9991, 0.3335, 0.5224], ["N", 0.0, 0.5, 0.5083], ["N", 0.1667, 0.8333, 0.5083], ["N", 0.0, 0.0, 0.5083], ["N", 0.1667, 0.3333, 0.5083], ["N", 0.3333, 0.6667, 0.5083], ["N", 0.3333, 0.1667, 0.5083], ["N", 0.5, 0.5, 0.5083], ["N", 0.6667, 0.8333, 0.5083], ["N", 0.5, 0.0, 0.5083], ["N", 0.6667, 0.3333, 0.5083], ["N", 0.8333, 0.6667, 0.5083], ["N", 0.8333, 0.1667, 0.5083], ["Ga", 0.0, 0.5, 0.4682], ["Ga", 0.1667, 0.8333, 0.4682], ["Ga", 0.0, 0.0, 0.4682], ["Ga", 0.1667, 0.3333, 0.4682], ["Ga", 0.3333, 0.6667, 0.4682], ["Ga", 0.3333, 0.1667, 0.4682], ["Ga", 0.5, 0.5, 0.4682], ["Ga", 0.6667, 0.8333, 0.4682], ["Ga", 0.5, 0.0, 0.4682], ["Ga", 0.6667, 0.3333, 0.4682], ["Ga", 0.8333, 0.6667, 0.4682], ["Ga", 0.8333, 0.1667, 0.4682], ["N", 0.1667, 0.6667, 0.4551], ["N", 0.3333, 1.0, 0.4551], ["N", 0.1667, 0.1667, 0.4551], ["N", 0.3333, 0.5, 0.4551], ["N", 0.5, 0.8333, 0.4551], ["N", 0.5, 0.3333, 0.4551], ["N", 0.6667, 0.6667, 0.4551], ["N", 0.8333, 1.0, 0.4551], ["N", 0.6667, 0.1667, 0.4551], ["N", 0.8333, 0.5, 0.4551], ["N", 0.0, 0.8333, 0.4551], ["N", 1.0, 0.3333, 0.4551], ["Ga", 0.1667, 0.6667, 0.415], ["Ga", 0.3333, 1.0, 0.415], ["Ga", 0.1667, 0.1667, 0.415], ["Ga", 0.3333, 0.5, 0.415], ["Ga", 0.5, 0.8333, 0.415], ["Ga", 0.5, 0.3333, 0.415], ["Ga", 0.6667, 0.6667, 0.415], ["Ga", 0.8333, 1.0, 0.415], ["Ga", 0.6667, 0.1667, 0.415], ["Ga", 0.8333, 0.5, 0.415], ["Ga", 0.0, 0.8333, 0.415], ["Ga", 1.0, 0.3333, 0.415], ["N", 0.0, 0.5, 0.4019], ["N", 0.1667, 0.8333, 0.4019], ["N", 0.0, 0.0, 0.4019], ["N", 0.1667, 0.3333, 0.4019], ["N", 0.3333, 0.6667, 0.4019], ["N", 0.3333, 0.1667, 0.4019], ["N", 0.5, 0.5, 0.4019], ["N", 0.6667, 0.8333, 0.4019], ["N", 0.5, 0.0, 0.4019], ["N", 0.6667, 0.3333, 0.4019], ["N", 0.8333, 0.6667, 0.4019], ["N", 0.8333, 0.1667, 0.4019], ["Ga", 0.0, 0.5, 0.3618], ["Ga", 0.1667, 0.8333, 0.3618], ["Ga", 0.0, 0.0, 0.3618], ["Ga", 0.1667, 0.3333, 0.3618], ["Ga", 0.3333, 0.6667, 0.3618], ["Ga", 0.3333, 0.1667, 0.3618], ["Ga", 0.5, 0.5, 0.3618], ["Ga", 0.6667, 0.8333, 0.3618], ["Ga", 0.5, 0.0, 0.3618], ["Ga", 0.6667, 0.3333, 0.3618], ["Ga", 0.8333, 0.6667, 0.3618], ["Ga", 0.8333, 0.1667, 0.3618], ["N", 0.1667, 0.6667, 0.3487], ["N", 0.3333, 1.0, 0.3487], ["N", 0.1667, 0.1667, 0.3487], ["N", 0.3333, 0.5, 0.3487], ["N", 0.5, 0.8333, 0.3487], ["N", 0.5, 0.3333, 0.3487], ["N", 0.6667, 0.6667, 0.3487], ["N", 0.8333, 1.0, 0.3487], ["N", 0.6667, 0.1667, 0.3487], ["N", 0.8333, 0.5, 0.3487], ["N", 0.0, 0.8333, 0.3487], ["N", 1.0, 0.3333, 0.3487], ["H", 0.3333, 1.0, 0.3278], ["H", 0.1667, 0.1667, 0.3278], ["H", 0.3333, 0.5, 0.3278], ["H", 0.5, 0.8333, 0.3278], ["H", 0.6667, 0.6667, 0.3278], ["H", 0.6667, 0.1667, 0.3278], ["H", 0.8333, 0.5, 0.3278], ["H", 0.0, 0.8333, 0.3278], ["H", 1.0, 0.3333, 0.3278], ["Ga", 0.0017, 0.4999, 0.0032], ["Ga", 0.163, 0.8329, 0.9983], ["Ga", 0.9968, 0.9959, 0.0022], ["Ga", 0.1645, 0.3261, 0.002], ["Ga", 0.33, 0.66, 0.9997], ["Ga", 0.3394, 0.1692, 0.9983], ["Ga", 0.4942, 0.4973, 0.9973], ["Ga", 0.6651, 0.8338, 0.999], ["Ga", 0.4994, 0.9997, 0.9999], ["Ga", 0.6711, 0.3359, 0.9992], ["Ga", 0.832, 0.6685, 0.9998], ["Ga", 0.8338, 0.1646, 0.0008], ["N", 0.1689, 0.6702, 0.0127], ["N", 0.3316, 0.9988, 0.0117], ["N", 0.1694, 0.1611, 0.0133], ["N", 0.3312, 0.4951, 0.0136], ["N", 0.4956, 0.8296, 0.0124], ["N", 0.5046, 0.3371, 0.0121], ["N", 0.661, 0.6645, 0.0115], ["N", 0.8303, 0.9981, 0.0139], ["N", 0.6676, 0.1676, 0.013], ["N", 0.8342, 0.5031, 0.0134], ["N", 0.9996, 0.8312, 0.014], ["N", 0.9997, 0.3293, 0.0144], ["Ga", 0.168, 0.6685, 0.053], ["Ga", 0.3327, 0.9999, 0.0523], ["Ga", 0.1678, 0.1657, 0.0532], ["Ga", 0.334, 0.4997, 0.0532], ["Ga", 0.4995, 0.8328, 0.0526], ["Ga", 0.5008, 0.3345, 0.0523], ["Ga", 0.6652, 0.666, 0.0522], ["Ga", 0.8324, 0.9996, 0.0535], ["Ga", 0.6668, 0.1672, 0.0529], ["Ga", 0.8326, 0.5005, 0.0532], ["Ga", 0.0002, 0.8326, 0.0534], ["Ga", 0.9999, 0.3321, 0.0539], ["N", 0.0, 0.5, 0.0663], ["N", 0.1667, 0.8333, 0.0663], ["N", 0.0, 0.0, 0.0663], ["N", 0.1667, 0.3333, 0.0663], ["N", 0.3333, 0.6667, 0.0663], ["N", 0.3333, 0.1667, 0.0663], ["N", 0.5, 0.5, 0.0663], ["N", 0.6667, 0.8333, 0.0663], ["N", 0.5, 0.0, 0.0663], ["N", 0.6667, 0.3333, 0.0663], ["N", 0.8333, 0.6667, 0.0663], ["N", 0.8333, 0.1667, 0.0663], ["Ga", 0.0, 0.5, 0.1064], ["Ga", 0.1667, 0.8333, 0.1064], ["Ga", 0.0, 0.0, 0.1064], ["Ga", 0.1667, 0.3333, 0.1064], ["Ga", 0.3333, 0.6667, 0.1064], ["Ga", 0.3333, 0.1667, 0.1064], ["Ga", 0.5, 0.5, 0.1064], ["Ga", 0.6667, 0.8333, 0.1064], ["Ga", 0.5, 0.0, 0.1064], ["Ga", 0.6667, 0.3333, 0.1064], ["Ga", 0.8333, 0.6667, 0.1064], ["Ga", 0.8333, 0.1667, 0.1064], ["N", 0.1667, 0.6667, 0.1195], ["N", 0.3333, 1.0, 0.1195], ["N", 0.1667, 0.1667, 0.1195], ["N", 0.3333, 0.5, 0.1195], ["N", 0.5, 0.8333, 0.1195], ["N", 0.5, 0.3333, 0.1195], ["N", 0.6667, 0.6667, 0.1195], ["N", 0.8333, 1.0, 0.1195], ["N", 0.6667, 0.1667, 0.1195], ["N", 0.8333, 0.5, 0.1195], ["N", 0.0, 0.8333, 0.1195], ["N", 1.0, 0.3333, 0.1195], ["Ga", 0.1667, 0.6667, 0.1596], ["Ga", 0.3333, 1.0, 0.1596], ["Ga", 0.1667, 0.1667, 0.1596], ["Ga", 0.3333, 0.5, 0.1596], ["Ga", 0.5, 0.8333, 0.1596], ["Ga", 0.5, 0.3333, 0.1596], ["Ga", 0.6667, 0.6667, 0.1596], ["Ga", 0.8333, 1.0, 0.1596], ["Ga", 0.6667, 0.1667, 0.1596], ["Ga", 0.8333, 0.5, 0.1596], ["Ga", 0.0, 0.8333, 0.1596], ["Ga", 1.0, 0.3333, 0.1596], ["N", 0.0, 0.5, 0.1727], ["N", 0.1667, 0.8333, 0.1727], ["N", 0.0, 0.0, 0.1727], ["N", 0.1667, 0.3333, 0.1727], ["N", 0.3333, 0.6667, 0.1727], ["N", 0.3333, 0.1667, 0.1727], ["N", 0.5, 0.5, 0.1727], ["N", 0.6667, 0.8333, 0.1727], ["N", 0.5, 0.0, 0.1727], ["N", 0.6667, 0.3333, 0.1727], ["N", 0.8333, 0.6667, 0.1727], ["N", 0.8333, 0.1667, 0.1727], ["Ga", 0.0, 0.5, 0.2127], ["Ga", 0.1667, 0.8333, 0.2127], ["Ga", 0.0, 0.0, 0.2127], ["Ga", 0.1667, 0.3333, 0.2127], ["Ga", 0.3333, 0.6667, 0.2127], ["Ga", 0.3333, 0.1667, 0.2127], ["Ga", 0.5, 0.5, 0.2127], ["Ga", 0.6667, 0.8333, 0.2127], ["Ga", 0.5, 0.0, 0.2127], ["Ga", 0.6667, 0.3333, 0.2127], ["Ga", 0.8333, 0.6667, 0.2127], ["Ga", 0.8333, 0.1667, 0.2127], ["N", 0.1667, 0.6667, 0.2258], ["N", 0.3333, 1.0, 0.2258], ["N", 0.1667, 0.1667, 0.2258], ["N", 0.3333, 0.5, 0.2258], ["N", 0.5, 0.8333, 0.2258], ["N", 0.5, 0.3333, 0.2258], ["N", 0.6667, 0.6667, 0.2258], ["N", 0.8333, 1.0, 0.2258], ["N", 0.6667, 0.1667, 0.2258], ["N", 0.8333, 0.5, 0.2258], ["N", 0.0, 0.8333, 0.2258], ["N", 1.0, 0.3333, 0.2258], ["H", 0.3333, 1.0, 0.2467], ["H", 0.1667, 0.1667, 0.2467], ["H", 0.3333, 0.5, 0.2467], ["H", 0.5, 0.8333, 0.2467], ["H", 0.6667, 0.6667, 0.2467], ["H", 0.6667, 0.1667, 0.2467], ["H", 0.8333, 0.5, 0.2467], ["H", 0.0, 0.8333, 0.2467], ["H", 1.0, 0.3333, 0.2467], ["Nb", 0.7324, 0.2325, 0.796], ["O", 0.2207, 0.265, 0.6867], ["O", 0.0538, 0.8975, 0.8012], ["O", 0.1865, 0.8589, 0.6126], ["O", 0.5322, 0.533, 0.7085], ["Nb", 0.7605, 0.0338, 0.7363], ["Nb", 0.6488, 0.219, 0.8847], ["O", 0.4008, 0.3032, 0.8144], ["O", 0.2588, 0.9364, 0.7662], ["O", 0.0572, 0.9564, 0.6641], ["O", 0.8398, 0.1645, 0.9617], ["O", 0.825, 0.9642, 0.7649], ["Nb", 0.4698, 0.3196, 0.9317], ["O", 0.134, 0.8337, 0.9602], ["O", 0.5344, 0.0187, 0.6131], ["O", 0.1053, 0.9893, 0.7123], ["Nb", 0.2064, 0.3812, 0.6483], ["O", 0.5387, 0.1468, 0.8004], ["O", 0.8525, 0.6412, 0.8538], ["O", 0.2591, 0.5417, 0.907], ["O", 0.9106, 0.1273, 0.7135], ["O", 0.3215, 0.7029, 0.6106], ["O", 0.8411, 0.9681, 0.6566], ["O", 0.5216, 0.0133, 0.9626], ["O", 0.4268, 0.7248, 0.7063], ["Nb", 0.69, 0.985, 0.6366], ["O", 0.9823, 0.7221, 0.6545], ["O", 0.9349, 0.4637, 0.912], ["O", 0.5785, 0.4591, 0.8588], ["O", 0.5992, 0.0721, 0.6627], ["O", 0.7022, 0.6804, 0.6612], ["Hf", 0.9936, 0.1181, 0.9349], ["Nb", 0.1934, 0.8467, 0.8016], ["Nb", 0.1179, 0.8371, 0.6892], ["O", 0.7331, 0.1187, 0.8709], ["Nb", 0.6827, 0.907, 0.8796], ["O", 0.5554, 0.3356, 0.6635], ["Nb", 0.5439, 0.3262, 0.8322], ["O", 0.3937, 0.8478, 0.8001], ["O", 0.4917, 0.2021, 0.9069], ["Hf", 0.4512, 0.9034, 0.6897], ["O", 0.3695, 0.1468, 0.6088], ["Hf", 0.9193, 0.5267, 0.8351], ["O", 0.4532, 0.4745, 0.9591], ["O", 0.2525, 0.7985, 0.6664], ["Hf", 0.9023, 0.1661, 0.842], ["O", 0.5486, 0.9066, 0.9083], ["O", 0.9994, 0.4719, 0.9666], ["Hf", 0.006, 0.0294, 0.7845], ["Hf", 0.0194, 0.1107, 0.6823], ["Hf", 0.6057, 0.5, 0.6357], ["O", 0.3, 0.5997, 0.9634], ["Nb", 0.273, 0.4528, 0.9412], ["O", 0.638, 0.4769, 0.9144], ["Nb", 0.4859, 0.9733, 0.8265], ["O", 0.1645, 0.1231, 0.7595], ["O", 0.7912, 0.6594, 0.6135], ["O", 0.4067, 0.2172, 0.7235], ["O", 0.1862, 0.3942, 0.6111], ["O", 0.2927, 0.942, 0.8328], ["Hf", 0.427, 0.3476, 0.6918], ["O", 0.8342, 0.9695, 0.8562], ["Nb", 0.8794, 0.8048, 0.6423], ["O", 0.8436, 0.7021, 0.963], ["Nb", 0.7367, 0.6046, 0.8853], ["O", 0.4128, 0.4651, 0.6583], ["Nb", 0.9887, 0.8315, 0.9405], ["O", 0.7164, 0.1906, 0.9203], ["O", 0.5586, 0.8291, 0.6639], ["O", 0.0231, 0.5572, 0.6121], ["O", 0.1839, 0.1887, 0.6342], ["O", 0.1573, 0.2926, 0.9645], ["O", 0.6593, 0.8636, 0.9621], ["O", 0.0212, 0.2612, 0.6609], ["O", 0.8135, 0.1354, 0.6143], ["O", 0.592, 0.9998, 0.7205], ["O", 0.7067, 0.0748, 0.8166], ["O", 0.0642, 0.0039, 0.9188], ["O", 0.5213, 0.1542, 0.8527], ["O", 0.647, 0.3479, 0.6142], ["O", 0.3357, 0.0673, 0.6585], ["O", 0.5354, 0.8778, 0.8526], ["O", 0.9936, 0.941, 0.6127], ["Nb", 0.8623, 0.351, 0.9434], ["O", 0.4875, 0.4931, 0.6077], ["Nb", 0.2581, 0.0539, 0.7374], ["O", 0.7127, 0.8449, 0.715], ["O", 0.7717, 0.1857, 0.7613], ["Nb", 0.0804, 0.4509, 0.8909], ["O", 0.9699, 0.9805, 0.9649], ["O", 0.3885, 0.2001, 0.9617], ["O", 0.1897, 0.5408, 0.6558], ["O", 0.0385, 0.2946, 0.8696], ["O", 0.3004, 0.9299, 0.7108], ["Hf", 0.5253, 0.1679, 0.6375], ["Nb", 0.6446, 0.9931, 0.9401], ["O", 0.8962, 0.331, 0.8209], ["O", 0.0463, 0.321, 0.9244], ["O", 0.6627, 0.7267, 0.8852], ["Nb", 0.5777, 0.7104, 0.6937], ["O", 0.6638, 0.846, 0.612], ["O", 0.8965, 0.7161, 0.9086], ["O", 0.0109, 0.7017, 0.7098], ["O", 0.0133, 0.1525, 0.8123], ["O", 0.7687, 0.3853, 0.8692], ["O", 0.0664, 0.5544, 0.8623], ["Nb", 0.1791, 0.6765, 0.633], ["O", 0.0663, 0.6583, 0.8084], ["Nb", 0.2026, 0.0366, 0.6312], ["O", 0.3222, 0.3324, 0.9174], ["O", 0.8113, 0.0066, 0.9142], ["O", 0.7243, 0.4069, 0.8102], ["O", 0.7105, 0.3528, 0.9615]]}, "definitions": "The barrier for holes is the channel's valence edge less the insulator's, and that for electrons is the insulator's conduction edge less the channel's. By our own rule, the glass's valence edge passes over one filled level for every 20 anions, which in oxides usually puts it 0.2 to 0.7 eV under the highest, and with nitrogen can put it further. Its conduction edge passes over up to as many empty levels that are spread over fewer than ten atoms.", "run_times": ["r²SCAN and HSE06 on the channel's crystal (4 atoms): 11 s on 16 vCPUs (Intel Xeon).", "melt, quench and vibrations of the glass with PET-MAD, 6 runs (97 atoms): 1,146 to 1,656 s each on 4 vCPUs (Intel Xeon).", "r²SCAN relaxation of the glass in the DFT code, 6 runs (97 atoms): 334 to 784 s each on 16 vCPUs (AMD EPYC).", "levels of the glass in the DFT code, once with HSE06 and twice with dielectric-dependent PBE0, 6 runs (97 atoms): 303 to 665 s each on 16 vCPUs (AMD EPYC, Intel Xeon).", "melt and quench of the insulator on the channel with PET-MAD, 10 runs (281 atoms): 1,244 to 2,333 s each on 16 vCPUs (AMD EPYC).", "r²SCAN relaxation of the stack in the DFT code, 10 runs (371 atoms): 464 to 2,233 s each on 16 vCPUs (AMD EPYC, Intel Xeon)."]}